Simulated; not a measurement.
{"step": "Si–F → bare Si + F in a nearby bond, in a cell of charge +1", "site": "a dangling bond on Si, backed by two Si and one O", "place": "0.7 Å into the Si₀.₇₅Ge₀.₂₅ from interface 2, strained Si₀.₇₅Ge₀.₂₅(001) under SiO₂", "stack": "SiO₂ on strained Si₀.₇₅Ge₀.₂₅(001)", "series": ["F that leaves one passivated site, to end in a nearby bond (at H111, a dangling bond on Si, backed by two Si and one O) in a stack of SiO₂ on strained Si₀.₇₅Ge₀.₂₅(001), by the charge", "the step X–F → bare X + F in a nearby bond, in a cell of charge +1 (X is the site's own atom), at the dangling bonds in a stack of SiO₂ on strained Si₀.₇₅Ge₀.₂₅(001)"], "model": "The clean cell has 208 atoms and is 10.9 × 10.9 Å in the plane. It repeats 18 Å of Si₀.₇₅Ge₀.₂₅ and 12 Å of amorphous SiO₂, with no vacuum. In the plane the Si₀.₇₅Ge₀.₂₅ has r²SCAN's lattice constant of Si (a = 5.444 Å). The alloy is ordered, but its atoms that bond to the film's anions are all Si, and so are those that bear H. Its band edges are those of a 16-atom cell of another order, which in r²SCAN lay within 0.06 eV (about 10% of the gap) of the mean of six random 64-atom ones. The film is one small, fully bonded network of about 2.2 g/cm³, which stands in for the glass. The channel's atoms with one, two and three bonds to O number 2, 5 and 2 at interface 1, and 2, 5 and 0 at interface 2. The cell has the bonds of a model of SiO₂ on Si(001). That is one of 48 networks that were annealed by switching bonds under a model of springs, with six H atoms on chosen sorts of site. The learned potential PET-MAD relaxed the lowest, and r²SCAN chose among eight for a low energy, a clean gap, a small field in the channel and a usual density. The cell was aged until 47 anneals and pushes with PET-MAD proposed nothing that r²SCAN put 0.01 eV lower. r²SCAN then relaxed its atoms and its period. A real interface has many local structures, and this is only one. The disorder of so small a cell leaves a built-in field of about 0.5 V/nm in the film, in HSE06, which shifts its levels with depth. The alloy's order has two planes of pure Si and two of half Ge in turn, which a trend with depth will follow. The three planes beside interface 2 have no Ge.", "method": "Plane-wave PAW DFT in our DFT code, with waves that fade out about a cutoff of 510 eV and end at 561, the one k-point (¼, ¼, ¼) and 0.01 eV of Gaussian smearing. A model of springs sketched routes for this step, with its possible partners and the sides from which they meet. A learned potential followed those, and proposed 4 routes. The meta-GGA r²SCAN took a single point at each one's top, and relaxed the ends of each, with all atoms free in a fixed lattice. It ran a climbing-image nudged elastic band of five inner images on 2 of them, and the one with about the lowest top is given, with a preference for the named bonds and for low ends. The screened hybrid HSE06 then relaxed that route's ends and band again. The values in the double range-separated hybrid HISS are single points on HSE06's structures. A charge's periodic images are removed by this study's own solution of Komsa and Pasquarello's model for layered dielectrics. A band edge is the bulk's in the same functional, lined up by the potential in its layer. Every functional's start, top and end were solved with a search for lower electronic states. This is one step at one site of one model, and another mechanism can be lower. The energies have no vibrations, tunnelling or temperature.", "known_errors": "Against 10 measured activation energies of H₂'s reaction with dangling bonds and of the H's loss, with zero-point terms, HSE06 was 0.35 eV off on average (16% of their size). That missed our marks, but beat predicting no change between like cases. The others' mean misses were: HISS 0.36 eV (17%), r²SCAN 0.39 eV (18%). At the Si and Ge of a channel, its barriers counted from H₂ in the gas were on average 0.33 eV too low (21%), and its energies to free an H atom 0.48 eV too high (18%). Some of the measured barriers count from H₂ dissolved in the oxide, which could move that first error by 0.1 eV (6%) either way. Those are all in Si, SiGe, SiC or SiO₂, and no other material's, passivant's or step's energy was checked. In 162 cases drawn at random, a wider search from another seed found a top over 0.1 eV lower in r²SCAN for 11, by up to 1.05 eV (65% of its barrier). In 124 cases, VASP's r²SCAN barrier on the same structures differed by 0.01 eV on average (0.9%). A site alone was relaxed once from the clean stack's structure, with no search for lower forms. ", "notes": ["In HSE06 the path passes a well of at least 0.25 eV, so it is more than one step, and only one of its tops was climbed.", "In r²SCAN the path passes a well of at least 0.38 eV, so it is more than one step, and only one of its tops was climbed.", "In HSE06, HISS and r²SCAN the start has a hole in the stack's own bands, or on atoms further from the site. Its energy then may depend on this thin cell, so no barrier or reaction energy uses it."], "conventions": "The reaction energy is the end's less the start's. Each is this route's own local minimum, with the reactants or the products side by side, and their lowest form can lie well under it. Atoms keep their numbers in the clean stack, but for added ones and the site's own H, which follow those, and z runs across the layers. Each near atom is given in one periodic image, so a bond may cross the cell's edge. An IAO charge is an atom's charge in our DFT code's intrinsic atomic orbitals. This thin cell's gap is wider than the bulk's, so it can hold a carrier on atoms that it would leave in a thick layer.", "bonds_in_HSE06": {"broken": ["Si1–F209", "Si4–Si10"], "formed": ["Si4–F209", "Si10–F209"]}, "reverse_barrier_eV": {"HSE06": 1.28, "HISS": 1.5, "r²SCAN": 1.15}, "eV over the neutral passivated site alone and a hole at the valence edge of Si₀.₇₅Ge₀.₂₅": {"top": {"HSE06": 3.06, "HISS": 3.15, "r²SCAN": 3.13}, "end": {"HSE06": 1.79, "HISS": 1.64, "r²SCAN": 1.97}}, "paths": {"HSE06": {"distance_along_it_angstrom": [0.0, 1.56, 3.07, 4.55, 5.61, 6.9, 8.21], "uncorrected_energy_eV": [0.0, 0.25, 0.81, 2.24, 1.99, 2.7, 1.42], "lengths_angstrom": {"Si1–F209": [1.59, 1.59, 1.61, 2.8, 3.27, 3.17, 3.08], "Si4–Si10": [2.37, 2.36, 2.38, 2.36, 2.36, 2.74, 3.43], "Si4–F209": [4.68, 3.77, 3.24, 2.74, 2.75, 2.01, 1.71], "Si10–F209": [3.47, 3.14, 2.59, 1.73, 1.67, 1.79, 1.82]}}, "r²SCAN": {"distance_along_it_angstrom": [0.0, 1.5, 2.9, 4.47, 5.81, 7.2, 8.5], "uncorrected_energy_eV": [0.0, 0.23, 0.62, 2.31, 1.93, 2.77, 1.61], "lengths_angstrom": {"Si1–F209": [1.6, 1.59, 1.6, 2.63, 3.29, 3.19, 3.07], "Si4–Si10": [2.38, 2.36, 2.38, 2.36, 2.36, 2.73, 3.43], "Si4–F209": [4.7, 3.9, 3.29, 2.76, 2.77, 1.99, 1.72], "Si10–F209": [3.5, 3.22, 2.76, 1.77, 1.67, 1.82, 1.82]}}}, "rates": {"about": "Estimates as (kT/h) exp(−barrier/kT), with any zero-point term above, and with no entropy or tunnelling. They are for atoms that already lie as at that end, so the supply of a reactant isn't in them. A barrier under 0.15 eV has none, nor has a path with no top between its ends, or an end that is held or that lies over a dip. The isotope ratio is from the harmonic partition functions of the modes above. An error of 0.1 eV is a factor of 18 at 125 °C, and of 6 at 400 °C.", "reverse at 125 °C": {"log10_per_second": {"HSE06": -3.3, "HISS": -6.1, "r²SCAN": -1.6}, "spread_in_decades": 4.5}, "reverse at 400 °C": {"log10_per_second": {"HSE06": 3.6, "HISS": 1.9, "r²SCAN": 4.5}, "spread_in_decades": 2.6}}, "electrons_in_HSE06": {"gap of Si₀.₇₅Ge₀.₂₅, eV": 0.91, "start": {"iao_charges": {"F209": -0.53, "Si1": 1.14, "Si4": 1.1, "Si10": -0.17}, "hirshfeld_spins": {"Ge25": 0.02, "Si22": 0.02, "Ge31": 0.02, "Si21": 0.01}}, "top": {"iao_charges": {"F209": -0.53, "Si1": 0.83, "Si4": 1.26, "Si10": 0.23}, "hirshfeld_spins": {"Si10": 0.24, "Si4": 0.16, "F209": 0.1, "Si1": 0.07}, "localised orbitals over the valence edge of Si₀.₇₅Ge₀.₂₅": [{"eV": -0.72, "spin": "up", "filling": 1.0, "largest_shares": {"Si10": 0.13, "Si4": 0.08, "Si19": 0.06, "F209": 0.06}}, {"eV": 0.36, "spin": "down", "filling": 0.0, "largest_shares": {"Si10": 0.17, "Si1": 0.16, "Si4": 0.08, "F209": 0.06}}]}, "end": {"iao_charges": {"F209": -0.47, "Si1": 0.58, "Si4": 1.46, "Si10": 0.36}, "hirshfeld_spins": {"Si1": 0.5, "Si10": 0.1}, "localised orbitals over the valence edge of Si₀.₇₅Ge₀.₂₅": [{"eV": -0.79, "spin": "up", "filling": 1.0, "largest_shares": {"Si1": 0.27, "Si10": 0.07, "Si9": 0.06, "Si22": 0.05}}, {"eV": 0.76, "spin": "down", "filling": 0.0, "largest_shares": {"Si1": 0.25, "Si10": 0.14, "Si9": 0.06, "Si19": 0.04}}]}}, "ends_in_HSE06": {"start": [{"atom": "F209", "bonds_angstrom": {"Si1": 1.591}}, {"atom": "Si1", "bonds_angstrom": {"F209": 1.591, "O154": 1.618, "Si9": 2.326, "Si10": 2.359}, "bond_angles_degrees": [98.5, 103.2, 104.4, 109.6, 120.2, 121.8]}, {"atom": "Si4", "bonds_angstrom": {"O161": 1.631, "O205": 1.648, "Si10": 2.375, "Si15": 2.385}, "bond_angles_degrees": [107.1, 107.2, 109.1, 110.1, 110.2, 112.9]}, {"atom": "Si10", "bonds_angstrom": {"Si1": 2.359, "Si18": 2.368, "Si19": 2.374, "Si4": 2.375}, "bond_angles_degrees": [101.2, 101.4, 109.4, 113.0, 113.7, 116.2]}], "end": [{"atom": "F209", "bonds_angstrom": {"Si4": 1.713, "Si10": 1.816}, "bond_angles_degrees": [152.8]}, {"atom": "Si1", "bonds_angstrom": {"O154": 1.628, "Si10": 2.303, "Si9": 2.305}, "bond_angles_degrees": [98.4, 110.4, 122.1]}, {"atom": "Si4", "bonds_angstrom": {"O161": 1.602, "O205": 1.61, "F209": 1.713, "Si15": 2.336}, "bond_angles_degrees": [95.0, 101.8, 103.0, 114.7, 116.3, 120.3]}, {"atom": "Si10", "bonds_angstrom": {"F209": 1.816, "Si1": 2.303, "Si19": 2.33, "Si18": 2.331}, "bond_angles_degrees": [96.0, 99.2, 103.9, 114.6, 118.3, 118.8]}]}, "near_atoms_in_HSE06_angstrom": {"start": {"F209": [-2.66, 2.19, -1.22], "Si10": [-1.42, -0.12, 1.06], "Si4": [-0.31, -1.74, -0.27], "O161": [0.33, -1.03, -1.6], "Si120": [1.4, -0.12, -2.42], "O155": [2.44, 0.58, -1.41], "Si18": [-0.05, 1.24, 2.43], "O187": [-0.27, 2.74, -1.33], "Si1": [-3.06, 1.09, -0.14], "O205": [-1.43, -2.86, -0.71], "Si15": [1.32, -2.85, 1.06], "Si133": [-0.14, 2.47, -2.93], "O154": [-3.82, -0.03, -1.02], "Si2": [0.19, 3.93, -0.29], "Si19": [-2.79, -1.49, 2.43], "O178": [-1.57, 2.29, -3.65], "Si3": [-2.58, -3.97, -0.3], "Si7": [3.2, -3.68, -0.11], "Si20": [-0.06, -4.29, 2.36], "Si26": [-1.39, 2.59, 3.82], "Si9": [-4.25, 2.45, 1.33], "H110": [2.93, -3.92, -1.54], "Si129": [-4.65, -0.48, -2.34], "Ge25": [-4.13, -0.24, 3.96], "Si142": [-2.72, 3.22, -4.28], "O189": [-5.32, 0.83, -3.03], "Si6": [5.16, 3.63, -0.04], "O156": [-4.81, 4.19, -1.25], "O207": [-3.13, 4.39, -3.25], "Si139": [-4.19, 5.19, -2.35]}, "top, those over 0.1 Å from the start": {"F209": [0.0, 0.0, 0.0], "Si10": [-1.3, -0.1, 1.23], "Si4": [-0.16, -1.96, -0.43], "O161": [0.49, -1.46, -1.83], "Si18": [-0.04, 1.32, 2.6], "O187": [-0.72, 2.78, -1.21], "Si1": [-3.03, 0.94, 0.14], "Si133": [-0.41, 2.39, -2.78], "O154": [-3.57, 0.3, -1.21], "Si2": [0.02, 3.89, -0.22], "O178": [-1.83, 2.23, -3.52], "Si26": [-1.41, 2.65, 3.93], "Si129": [-4.54, -0.35, -2.38], "Si142": [-2.82, 3.23, -4.33], "O156": [-4.79, 4.04, -1.31], "O207": [-3.24, 4.45, -3.37]}, "end, those over 0.1 Å from the start": {"F209": [-0.64, -0.72, 0.24], "Si10": [-1.69, 0.16, 1.44], "Si4": [-0.06, -2.13, -0.52], "O161": [0.51, -1.37, -1.81], "Si18": [-0.04, 1.34, 2.59], "O187": [-0.56, 2.77, -1.26], "Si1": [-2.96, 1.28, -0.12], "O205": [-1.4, -2.98, -0.78], "Si15": [1.41, -2.98, 1.09], "Si133": [-0.32, 2.42, -2.84], "O154": [-3.6, 0.23, -1.19], "Si2": [0.07, 3.91, -0.25], "Si19": [-2.82, -1.55, 2.55], "O178": [-1.75, 2.24, -3.55], "Si26": [-1.42, 2.66, 3.93], "Si129": [-4.54, -0.37, -2.37], "O156": [-4.81, 4.07, -1.29], "O207": [-3.21, 4.42, -3.31]}}, "other_routes_in_r²SCAN": ["Its top lies 0.09 eV over the given one's."], "run_times": ["r²SCAN relaxation in our DFT code (208 atoms): 37 s on 16 vCPUs (AMD EPYC).", "r²SCAN single point with a search for lower states in our DFT code, 5 runs (208 atoms): 84 to 324 s each on 16 vCPUs (AMD EPYC, Intel Xeon).", "sketches of the reaction's routes from a model of springs: 4 s on 2 vCPUs (AMD EPYC).", "searches for saddles and their ends with a learned potential, and not DFT (208 atoms): 33 s on one shared H100.", "r²SCAN single point in our DFT code, 4 runs (208 atoms): 63 to 116 s each on 16 vCPUs (AMD EPYC, AMD EPYC 9755, Intel Xeon 6975P-C).", "r²SCAN relaxation of a reaction's end in our DFT code, 9 runs (208 atoms): 76 to 210 s each on 16 vCPUs (AMD EPYC, AMD EPYC 9755).", "r²SCAN elastic band in our DFT code, 2 runs (208 atoms): 1,507 to 3,342 s each on 16 vCPUs (AMD EPYC, Intel Xeon).", "HSE06 relaxation in our DFT code (208 atoms): 221 s on 16 vCPUs (AMD EPYC).", "HSE06 single point with a search for lower states in our DFT code, 4 runs (208 atoms): 33 to 46 s each on one H100.", "HSE06 relaxation of a reaction's end in our DFT code, 2 runs (208 atoms): 327 to 464 s each on 16 vCPUs (AMD EPYC, Intel Xeon 6975P-C).", "HSE06 elastic band in our DFT code (208 atoms): 5,020 s on 32 vCPUs (AMD EPYC).", "HSE06 relaxation of a reaction's end in our DFT code (208 atoms): 13 s on one H200.", "HSE06 single point with a search for lower states in our DFT code (208 atoms): 26 s on one H200.", "HISS single point with a search for lower states in our DFT code, 3 runs (208 atoms): 44 to 58 s each on one H100.", "HISS single point with a search for lower states in our DFT code, 2 runs (208 atoms): 42 to 58 s each on one H200."]}